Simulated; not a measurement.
{"formula": "Sr3EuRhO6", "space_group": "R-3c", "property": "relaxed structure and formation energy", "method": {"name": "r²SCAN", "program": "dft", "known_error": "On oxides and halides in our tests, it missed measured formation enthalpies by 0.07 eV per atom and volumes by 1% on average. Its competing phases and elements may have used any of our builds. Put on one zero, their energies agreed within 0.13 meV per atom in nine of ten, but about one magnetic run in fifty ended in another state."}, "notes": ["A learned potential took the relaxation's first steps, and DFT finished it. No distortion of lower symmetry was looked for, except any that an order of spins or orbitals brings, so the crystal may be unstable against one.", "The hull is built from a list of measured and predicted phases of these elements, in the same method. Most of those were relaxed by a learned potential and then loosely by DFT, which in a few left the potential's cell as it was.", "In our tests the cohesive energies of 22 transition metals missed by 0.4 eV per atom on average, and a compound carries its elements' errors in proportion.", "Our list of phases has no other structure of this formula, so none was compared.", "r²SCAN puts Eu's filled 4f levels too high, which narrows the gap of a compound of divalent Eu or closes it, and its volume can be 5% too small. It also binds trivalent Eu too weakly, by about 0.6 eV for each Eu atom beyond its usual error, in our test against measurement.", "Beside the open 4f shell of trivalent Ce, Eu or Yb, the gap in r²SCAN usually opens at the 4f levels, and was 4 to 8 times too narrow in our tests on five oxides.", "r²SCAN can choose the wrong magnetic order, or give one to a crystal that really has none."], "caution": "Some of these results are doubtful; see the notes after them.", "structure": {"cell": {"a": 9.801, "c": 11.447}, "sites": [["Sr", "18e", 0.3695, 0, 0.25], ["Eu", "6a", 0, 0, 0.25], ["Rh", "6b", 0, 0, 0], ["O", "36f", 0.0247, 0.1819, 0.392]], "relaxed_in": "r²SCAN", "before_relaxation": {"source": "a calculated one from the Materials Project", "space_group": "R-3c", "cell": {"a": 9.89, "c": 11.645}, "sites": [["Sr", "18e", 0.3688, 0, 0.25], ["Eu", "6a", 0, 0, 0.25], ["Rh", "6b", 0, 0, 0], ["O", "36f", 0.0245, 0.1821, 0.3931]]}}, "values": {"formation_energy_eV_per_atom": -2.647, "energy_above_hull_meV_per_atom": 0, "cohesive_energy_eV_per_atom": 5.38, "band_gap_eV": 0.39, "gap_is_direct": false, "least_direct_gap_eV": 0.41, "density_g_per_cm3": 6.42, "volume_Å3_per_atom": 14.43, "magnetic_order": "antiferromagnetic", "kind_of_order_is_decided_in_this_method": true, "net_moment_μB_per_formula_unit": 0.0, "dimensions_of_bonding": 3, "is_polar": false, "nearest_neighbours_Å": {"Rh–O": 2.08, "Eu–O": 2.33, "Sr–O": 2.55}, "neighbours": {"Sr": "8 O at 2.55 to 2.75 Å", "Eu": "6 O at 2.33 Å [distorted EuO₆ trigonal prism]", "Rh": "6 O at 2.08 Å [RhO₆ octahedron]", "O": "1 Rh at 2.08 Å, 1 Eu at 2.33 Å and 4 Sr at 2.55 to 2.75 Å"}, "shortest_distances_of_other_pairs_Å": {"Eu–Rh": 2.86, "Sr–Rh": 3.25, "Sr–Eu": 3.62, "Sr–Sr": 3.64}, "lowest_mixture_of_other_formulas": [{"formula": "Sr4RhO6", "space_group": "R-3c", "share_of_atoms": 0.75, "formation_energy_eV_per_atom": -2.512, "structure_is_from": "the Materials Project"}, {"formula": "Eu2O3", "space_group": "Ia-3", "share_of_atoms": 0.227, "formation_energy_eV_per_atom": -3.137}, {"formula": "Rh", "share_of_atoms": 0.023}], "energy_above_that_mixture_meV_per_atom": -50}, "notes_on_the_results": {"notes": ["Through its 8 O, Sr shares faces with 4 Sr and 2 Rh, edges with 4 Sr and 3 Eu, and corners with 4 Sr, 2 Eu and 2 Rh. Through its 6 O, Eu shares faces with 2 Rh, edges with 9 Sr, and corners with 6 Sr. Through its 6 O, Rh shares faces with 6 Sr and 2 Eu, and corners with 6 Sr.", "The formation energy is relative to fcc Sr (ferromagnetic in r²SCAN, unlike the real metal; the moments lower that metal by about 8 meV per Sr atom), distorted bcc Eu (antiferromagnetic in r²SCAN), fcc Rh and O₂ molecules.", "The relaxed crystal is itself among the listed phases, one from the Materials Project, and the Materials Project or the COD lists a sample in its space group.", "Its Eu has a moment of about 6 μB, which marks it as trivalent, or nearly so. The real trivalent ion has no moment in its ground state, since its orbital moment, which is left out here, cancels its spin. r²SCAN also puts its one empty majority-spin 4f level at or just above the Fermi level, which closes any real gap or makes it far too narrow.", "The band gap is indirect, from the zone-boundary point k = (0.5, 0.5, 0) to a point near k = (0, 0, 0.75). The least direct gap lies at the zone-boundary point k = (0.5, 0.5, 0). Here k is in the reciprocal axes of the conventional cell."]}, "run_times": {"relaxation_and_ground_state": ["The learned potential PET-OMat, first guess at the structure, which DFT may not use (22 atoms): 10 s on 4 vCPUs (AMD EPYC).", "r²SCAN single point, 4 runs (22 atoms, spin-polarised): from 17 s to 35 s (both of those: 54 k-points, light settings) on 4 vCPUs (AMD EPYC), summing to 93 s.", "r²SCAN single point, 7 runs (spin-polarised): from 11 s (22 atoms, 128 k-points, light settings) to 69 s (44 atoms, 64 k-points, light settings) on 16 vCPUs (AMD EPYC), summing to 3.5 min.", "r²SCAN relaxation (22 atoms, 54 k-points, spin-polarised, 4 steps): 17 s on 16 vCPUs (AMD EPYC).", "r²SCAN single point with band energies, 2 runs (22 atoms, 128 k-points, spin-polarised): 24 s (bands at 18 k-points) and 51 s (bands at 70 k-points) on 16 vCPUs (AMD EPYC).", "Together these used 87 vCPU-minutes."]}}